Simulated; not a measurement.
{"formula": "C13H10IN3O7", "space_group": "P-1", "property": "relaxed structure and formation energy", "method": {"name": "r²SCAN+rVV10", "program": "dft", "known_error": "On molecular and organic crystals with hydrogen in our tests, none with a Hubbard U, it put 14 formation energies 0.1 eV per atom below their measured enthalpies, and made volumes 5% too small, on average. Its competing phases and elements may have used any of our builds. Put on one zero, their energies agreed within 0.13 meV per atom in nine of ten, but about one magnetic run in fifty ended in another state."}, "notes": ["The values with spin–orbit coupling rest on a further run, with no atom moved. All the others leave it out.", "The hull is built from a list of measured and predicted phases of these elements, in the same method. Most of those were relaxed by a learned potential and then loosely by DFT, which in a few left the potential's cell as it was.", "The formation energy leaves out zero-point energy, which matters with so much hydrogen, and in our tests those of compounds rich in N–H bonds lay 0.06 to 0.19 eV per atom below their measured enthalpies.", "The cohesive energy is relative to free atoms, and not to free molecules.", "An organic compound can lie far above the hull and still keep, since its bonds change only over high barriers.", "The groups are judged by their atoms' distances, and leave out bonds to metals.", "A label such as C1 counts that element's sites, in the structure's order.", "The formation energy is relative to graphite, H₂ molecules, O₂ molecules, N₂ molecules and solid I₂.", "Our list of phases has no other structure of this formula, so none was compared."], "caution": "Some of these results are doubtful; see the notes after them.", "values": {"formation_energy_eV_per_atom": -0.24, "energy_above_hull_meV_per_atom": 399, "cohesive_energy_eV_per_atom": 4.93, "band_gap_eV": 1.97, "gap_is_direct": true, "least_direct_gap_eV": 1.97, "density_g_per_cm3": 2.03, "volume_Å3_per_atom": 10.76, "magnetic_order": "none", "formation_energy_with_spin_orbit_eV_per_atom": -0.239, "band_gap_with_spin_orbit_eV": 1.9, "least_direct_gap_with_spin_orbit_eV": 1.9, "covalent_groups_of_non_metals_per_formula_unit": {"C7H3N2O7": 1, "C6H7IN": 1}, "dimensions_of_bonding": 0, "is_polar": false, "nearest_neighbours_Å": {"H–N": 1.02, "H–O": 1.05, "C–H": 1.08, "O–N": 1.23, "C–O": 1.24, "C–C": 1.38, "C–I": 2.1}, "neighbours": {"C1, C3, C4, C5, C7 and C11": "1 H at 1.08 Å and 2 C at 1.38 to 1.39 Å (C–C–C 118 to 120°)", "C2, C8 and C10": "2 C at 1.38 to 1.41 Å and 1 N at 1.45 to 1.46 Å", "C6": "2 C at 1.39 Å (121° apart) and 1 I at 2.10 Å", "C9": "3 C (1 at 1.38, 1 at 1.42 and 1 at 1.50 Å)", "C12": "1 O at 1.31 Å and 2 C at 1.41 and 1.42 Å", "C13": "2 O at 1.24 and 1.29 Å (125° apart) and 1 C at 1.50 Å", "H1, H2, H3, H4, H5 and H6": "1 C at 1.08 Å", "H7 and H8": "1 N at 1.05 Å, facing 1 O at 1.68 to 1.72 Å (N–H···O 165 to 169°)", "H9": "1 O at 1.05 Å, facing 1 O at 1.44 Å (O–H···O 156°)", "H10": "1 N at 1.02 Å, facing 1 O at 2.29 Å (N–H···O 114°)", "O1, O3, O4 and O5": "1 N at 1.23 Å", "O2 and O7": "1 C at 1.24 to 1.29 Å", "O6": "1 H at 1.05 Å and 1 C at 1.31 Å", "N1 and N2": "2 O at 1.23 Å (124° apart) and 1 C at 1.45 Å", "N3": "3 H (1 at 1.02 and 2 at 1.05 Å) and 1 C at 1.46 Å", "I": "1 C at 2.10 Å"}, "lowest_mixture_of_other_formulas": [{"formula": "NH4HCO3", "space_group": "Pccn", "share_of_atoms": 0.294, "formation_energy_eV_per_atom": -0.965, "structure_is_from": "the Materials Project"}, {"formula": "C", "share_of_atoms": 0.279}, {"formula": "NH4I", "space_group": "P4/nmm", "share_of_atoms": 0.176, "formation_energy_eV_per_atom": -0.499, "structure_is_from": "the Materials Project"}, {"formula": "CO2", "space_group": "Pa-3", "share_of_atoms": 0.132, "formation_energy_eV_per_atom": -1.384, "structure_is_from": "the Materials Project"}, {"formula": "C3H3O3N3", "space_group": "C2/c", "share_of_atoms": 0.118, "formation_energy_eV_per_atom": -0.711, "structure_is_from": "the Materials Project"}], "energy_above_that_mixture_meV_per_atom": 399}, "structure": {"cell": {"a": 7.263, "b": 9.327, "c": 11.545, "alpha": 80.52, "beta": 73.31, "gamma": 79.85}, "sites": [["C", "2i", 0.0173, 0.238, 0.1047], ["C", "2i", 0.0427, 0.8876, 0.8224], ["C", "2i", 0.053, 0.4831, 0.3127], ["C", "2i", 0.0532, 0.9732, 0.1534], ["C", "2i", 0.0819, 0.2091, 0.4506], ["C", "2i", 0.0919, 0.6963, 0.5291], ["C", "2i", 0.1079, 0.5597, 0.5977], ["C", "2i", 0.1688, 0.2226, 0.0014], ["C", "2i", 0.2067, 0.9582, 0.0509], ["C", "2i", 0.2269, 0.3889, 0.2933], ["C", "2i", 0.2431, 0.2521, 0.361], ["C", "2i", 0.2656, 0.0837, 0.9694], ["C", "2i", 0.3116, 0.8091, 0.0244], ["H", "2i", 0.0068, 0.8766, 0.2133], ["H", "2i", 0.0437, 0.5891, 0.2584], ["H", "2i", 0.0563, 0.6546, 0.8741], ["H", "2i", 0.0954, 0.1033, 0.5047], ["H", "2i", 0.2438, 0.4865, 0.5825], ["H", "2i", 0.3796, 0.1797, 0.3466], ["H", "2i", 0.3553, 0.532, 0.1463], ["H", "2i", 0.4612, 0.3529, 0.1428], ["H", "2i", 0.4546, 0.9571, 0.8756], ["H", "2i", 0.4991, 0.4566, 0.2359], ["O", "2i", 0.2236, 0.461, 0.9817], ["O", "2i", 0.2605, 0.7009, 0.0967], ["O", "2i", 0.2636, 0.9818, 0.6532], ["O", "2i", 0.2888, 0.3575, 0.8171], ["O", "2i", 0.3035, 0.7475, 0.7096], ["O", "2i", 0.4096, 0.0704, 0.8712], ["O", "2i", 0.4508, 0.805, 0.9258], ["N", "2i", 0.2141, 0.8716, 0.7211], ["N", "2i", 0.2313, 0.3554, 0.9281], ["N", "2i", 0.3956, 0.4355, 0.199], ["I", "2i", 0.3333, 0.7604, 0.3919]], "relaxed_in": "r²SCAN+rVV10", "before_relaxation": {"source": "a measured one from the Crystallography Open Database", "space_group": "P-1", "cell": {"a": 7.381, "b": 9.343, "c": 11.754, "alpha": 80.6, "beta": 71.8, "gamma": 79.46}, "sites": [["C", "2i", 0.012, 0.2354, 0.1058], ["C", "2i", 0.0461, 0.8902, 0.8222], ["C", "2i", 0.0487, 0.4828, 0.3139], ["C", "2i", 0.0506, 0.9718, 0.1531], ["C", "2i", 0.076, 0.212, 0.4518], ["C", "2i", 0.0966, 0.6938, 0.5273], ["C", "2i", 0.1114, 0.5593, 0.5962], ["C", "2i", 0.1652, 0.2193, 0.0034], ["C", "2i", 0.2055, 0.9572, 0.0509], ["C", "2i", 0.2204, 0.389, 0.2944], ["C", "2i", 0.2362, 0.2541, 0.3614], ["C", "2i", 0.2646, 0.082, 0.9716], ["C", "2i", 0.3125, 0.8072, 0.0246], ["H", "2i", 0.0116, 0.8894, 0.2049], ["H", "2i", 0.0404, 0.5729, 0.2673], ["H", "2i", 0.0502, 0.6723, 0.8741], ["H", "2i", 0.0844, 0.1215, 0.4979], ["H", "2i", 0.2282, 0.4974, 0.5821], ["H", "2i", 0.3528, 0.192, 0.3462], ["H", "2i", 0.356, 0.522, 0.154], ["H", "2i", 0.451, 0.361, 0.154], ["H", "2i", 0.452, 0.962, 0.878], ["H", "2i", 0.477, 0.449, 0.229], ["O", "2i", 0.2251, 0.4563, 0.9819], ["O", "2i", 0.2615, 0.7003, 0.0958], ["O", "2i", 0.2621, 0.984, 0.6508], ["O", "2i", 0.2765, 0.3558, 0.8198], ["O", "2i", 0.3075, 0.7506, 0.7068], ["O", "2i", 0.412, 0.0707, 0.8731], ["O", "2i", 0.4524, 0.8033, 0.9265], ["N", "2i", 0.2166, 0.8743, 0.719], ["N", "2i", 0.227, 0.3524, 0.9295], ["N", "2i", 0.3898, 0.4344, 0.1993], ["I", "2i", 0.336, 0.7564, 0.3894]]}}, "measured": ["Measured at 100 K: a = 7.381 Å, b = 9.343 Å, c = 11.754 Å, α = 80.60°, β = 71.80° and γ = 79.46° (Jones et al., CrystEngComm, 2014; COD 7216534). The relaxed volume is 2.7% smaller. In the measured cell, the relaxed fractional coordinates put every atom but H within 0.09 Å of its measured place, and every H within 0.23 Å. A measured place of H is often rough, above all where it was found with X-rays, which hardly see H and put it too near the atom that it is bonded to."], "notes_on_the_results": {"notes": ["DFT reaches this structure both by itself and after a learned potential has taken the relaxation's first steps. No distortion of lower symmetry was looked for, except any that an order of spins or orbitals brings, so the crystal may be unstable against one.", "The strongest bonds, judged by their lengths, form separate C₇H₃O₇N₂ and C₆H₇NI groups, and the shortest contact between those is H–O at 1.68 Å. Between atoms other than H it is O–N at 2.71 Å.", "No moments survive from a start with parallel spins.", "The band gap is direct, at the zone-boundary point k = (0, 0.5, 0). Here k is in the reciprocal axes of the conventional cell.", "In our tests on crystals of molecules, so narrow a gap in r²SCAN+rVV10 was typically 25 to 40% narrower than HSE06's, which may itself be too narrow."]}, "run_times": {"relaxation_and_ground_state": ["The learned potential PET-MAD, first guess at the structure, which DFT may not use (68 atoms): 64 s on 4 vCPUs (AMD EPYC).", "r²SCAN+rVV10 single point, 3 runs (68 atoms): from 13 s (12 k-points) to 42 s (18 k-points, spin-polarised) on 16 vCPUs (Intel Xeon), summing to 86 s.", "r²SCAN+rVV10 relaxation, 4 runs (68 atoms): from 23 s (18 k-points, 2 steps) to 90 s (12 k-points, 15 steps) on 16 vCPUs (Intel Xeon), summing to 3.9 min.", "r²SCAN+rVV10 single point with band energies, 3 runs (68 atoms, 18 k-points): from 37 s (bands at 47 k-points) to 70 s (bands at 96 k-points) on 16 vCPUs (Intel Xeon), summing to 2.6 min.", "r²SCAN+rVV10+SOC single point with band energies (68 atoms, 12 k-points, bands at 12 k-points): 68 s on 16 vCPUs (Intel Xeon).", "Together these used 2.5 vCPU-hours."]}}